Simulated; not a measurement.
{"material": "amorphous B₂O₃ on InGaAs₂", "family": "amorphous insulators on silicon, germanium and other cubic channels", "design": {"channel": "InGaAs2", "host": "B", "guest": null, "share": 0.4, "nitrogen": 0}, "what": "one periodic stack of amorphous B₂O₃ and InGaAs₂(001), with two interfaces", "formula": "Ga24In24As40B72O120", "method": "A stack is periodic, with two abrupt interfaces on InGaAs₂(001), and has no native oxide, interlayer, hydrogen or fixed charge. Both of the channel's faces end in Ga and In. The insulator has just enough extra anions to take the electrons of the faces' cut bonds. The channel is an unstrained, ordered cell of eight atoms, and not a random alloy. The insulator was melted and quenched between the faces by the learned potential PET-MAD, with every mass set to 25 u, under restraints that keep the channel whole, its back bonds free of anions, the anions apart and the film unpolarised. Then r²SCAN relaxed it for up to about eight steps at one k-point, with the channel's inner planes held, and lined up the two sides by the potentials at their atoms. The insulator's edges are medians over 6 cells of the glass alone, which PET-MAD quenched and r²SCAN relaxed. They are from PBE0 with 1/ε∞ of exact exchange, in one snapshot of PET-MAD's zero-point and 300 K vibrations. The channel's edges are HSE06's at r²SCAN's lattice, with the valence edge raised as spin–orbit coupling raises r²SCAN's. The code is our DFT code, but for the channel's lattice and spin–orbit shift and the glass's ε∞, which are VASP's.", "check_against_measurements": {"summary": "This method failed its check, against internal photoemission from one group on 12 channels and photoemission from seven groups on silicon. Between channels, a change in the insulator's conduction edge over the channel's valence edge was 0.68 eV off (root mean square), where 0.5 was allowed and predicting no change gives 0.70. A change of insulator was 0.69 eV off for electrons, against 0.64, and 0.87 for holes, against 0.92. Without silica, both were about twice as far off as predicting no change. Against internal photoemission, the conduction edges of insulators other than silica lay 0.5 eV too low on silicon, on average, and 0.5 eV too high on germanium. Barriers for holes were 0.7 eV too high on average, and Al₂O₃'s and HfO₂'s on silicon 0.9 to 2.3 eV too high. Nine of the alloy channels weren't compared, SiGe among them. The channel's gap, which the barrier for electrons subtracts, is unchecked, as are the density, the permittivity and the bonds.", "properties": {}}, "caveats": ["The potential feels no long-range field, and it sets where the ions near the interface end up, and so the interface's dipole. Melting eight pairs again in r²SCAN moved their mean barriers by up to 0.7 eV, and the standard errors leave that out.", "A stack has a gap if r²SCAN gives it over 0.3 eV at its one k-point. The others are averaged in, and the mean is unsound if they are the majority.", "By our own rule, a cell is partly crystallised if its cations' strongest Bragg peak is over half a perfect crystal's. Glassy ones have 0.15 to 0.4 of it, and some lie between.", "The hybrid's gaps of these glasses can miss those of real films by about 2 eV either way. Silica's is 9.9 eV against a measured 8.9 (Afanas'ev and Stesmans, 2000)."], "this_stack": {"electron_barrier_ev": 6.005, "hole_barrier_ev": 3.858, "r2scan_gap_at_one_k_point_ev": 1.198}, "mean_of_all_stacks": {"electron_barrier_ev": 5.059, "hole_barrier_ev": 4.804, "percent_with_a_gap": 100.0}, "partly_crystallised": false, "strongest_bragg_peak_of_the_cations": 0.125, "mean_atom_of_the_channel_faces": {"bonds_to_insulator_anions": 2.312, "bonds_to_insulator_cations": 0.188, "bonds_along_the_face": 0.0, "share_with_under_four_bonds": 0.0}, "largest_force_left_ev_angstrom": 0.118, "quench_ps": 14.4, "structure_from_learned_potential": {"lattice_angstrom": [[11.782, 0.0, 0.0], [0.0, 11.782, 0.0], [0.0, 0.0, 35.203]], "sites_fractional": [["Ga", 0.0221, 0.001, 0.4101], ["In", 0.2595, 0.2655, 0.4124], ["Ga", 0.9736, 0.4849, 0.4151], ["In", 0.2886, 0.7685, 0.4154], ["Ga", 0.4786, 0.9996, 0.4104], ["In", 0.7696, 0.2744, 0.4193], ["Ga", 0.5054, 0.4829, 0.4197], ["In", 0.7261, 0.7275, 0.4131], ["As", 0.1064, 0.3743, 0.375], ["As", 0.3819, 0.1328, 0.3712], ["As", 0.1222, 0.8594, 0.375], ["As", 0.3933, 0.617, 0.3769], ["As", 0.6185, 0.369, 0.3749], ["As", 0.8821, 0.1223, 0.3785], ["As", 0.6095, 0.8756, 0.3758], ["As", 0.8816, 0.6277, 0.3741], ["Ga", 0.9984, 0.2464, 0.3343], ["In", 0.2472, 0.9976, 0.3332], ["Ga", 0.9969, 0.7463, 0.3329], ["In", 0.2471, 0.4996, 0.3353], ["Ga", 0.5042, 0.2536, 0.3325], ["In", 0.7494, 0.0001, 0.3348], ["Ga", 0.4979, 0.7473, 0.3336], ["In", 0.7477, 0.4985, 0.3338], ["As", 0.1151, 0.125, 0.2928], ["As", 0.385, 0.375, 0.2928], ["As", 0.1151, 0.625, 0.2928], ["As", 0.385, 0.875, 0.2928], ["As", 0.6151, 0.125, 0.2928], ["As", 0.885, 0.375, 0.2928], ["As", 0.6151, 0.625, 0.2928], ["As", 0.885, 0.875, 0.2928], ["Ga", 0.0, 0.0, 0.251], ["In", 0.25, 0.25, 0.251], ["Ga", 0.0, 0.5, 0.251], ["In", 0.25, 0.75, 0.251], ["Ga", 0.5, 0.0, 0.251], ["In", 0.75, 0.25, 0.251], ["Ga", 0.5, 0.5, 0.251], ["In", 0.75, 0.75, 0.251], ["As", 0.1151, 0.375, 0.2092], ["As", 0.385, 0.125, 0.2092], ["As", 0.1151, 0.875, 0.2092], ["As", 0.385, 0.625, 0.2092], ["As", 0.6151, 0.375, 0.2092], ["As", 0.885, 0.125, 0.2092], ["As", 0.6151, 0.875, 0.2092], ["As", 0.885, 0.625, 0.2092], ["Ga", 0.0, 0.25, 0.1673], ["In", 0.25, 0.0, 0.1673], ["Ga", 0.0, 0.75, 0.1673], ["In", 0.25, 0.5, 0.1673], ["Ga", 0.5, 0.25, 0.1673], ["In", 0.75, 0.0, 0.1673], ["Ga", 0.5, 0.75, 0.1673], ["In", 0.75, 0.5, 0.1673], ["As", 0.1151, 0.125, 0.1255], ["As", 0.385, 0.375, 0.1255], ["As", 0.1151, 0.625, 0.1255], ["As", 0.385, 0.875, 0.1255], ["As", 0.6151, 0.125, 0.1255], ["As", 0.885, 0.375, 0.1255], ["As", 0.6151, 0.625, 0.1255], ["As", 0.885, 0.875, 0.1255], ["Ga", 0.0025, 0.0036, 0.0824], ["In", 0.2486, 0.2521, 0.084], ["Ga", 0.0015, 0.4991, 0.0828], ["In", 0.2526, 0.7452, 0.083], ["Ga", 0.4985, 0.0028, 0.0865], ["In", 0.7539, 0.249, 0.0822], ["Ga", 0.4976, 0.5006, 0.0818], ["In", 0.7642, 0.7352, 0.086], ["As", 0.1177, 0.3747, 0.041], ["As", 0.3833, 0.1225, 0.0448], ["As", 0.123, 0.8813, 0.0422], ["As", 0.3962, 0.636, 0.039], ["As", 0.6189, 0.371, 0.0394], ["As", 0.8929, 0.1324, 0.0367], ["As", 0.6371, 0.8847, 0.0538], ["As", 0.8895, 0.6207, 0.0383], ["Ga", 0.0271, 0.2424, 0.9946], ["In", 0.2802, 0.982, 0.999], ["Ga", 0.9883, 0.7764, 0.0023], ["In", 0.2464, 0.512, 0.0023], ["Ga", 0.5137, 0.2188, 0.0016], ["In", 0.7626, 0.9879, 0.002], ["Ga", 0.547, 0.7922, 0.0014], ["In", 0.7327, 0.514, 0.9962], ["B", 0.0278, 0.0352, 0.9045], ["B", 0.9495, 0.0394, 0.4889], ["B", 0.5491, 0.9787, 0.974], ["B", 0.9842, 0.0183, 0.6323], ["O", 0.7434, 0.4313, 0.6503], ["B", 0.0848, 0.6469, 0.4681], ["O", 0.1854, 0.3732, 0.5938], ["B", 0.7427, 0.4951, 0.7346], ["B", 0.5137, 0.9885, 0.8136], ["B", 0.8404, 0.5871, 0.9286], ["O", 0.7125, 0.7542, 0.6066], ["O", 0.3411, 0.4428, 0.95], ["B", 0.6405, 0.7966, 0.6338], ["O", 0.1438, 0.5885, 0.9637], ["B", 0.9833, 0.8298, 0.4803], ["O", 0.7908, 0.4944, 0.9427], ["B", 0.1177, 0.9855, 0.5829], ["O", 0.8745, 0.6772, 0.637], ["O", 0.1609, 0.301, 0.5311], ["B", 0.1338, 0.4077, 0.6272], ["B", 0.1258, 0.9218, 0.7463], ["O", 0.196, 0.4781, 0.8258], ["B", 0.6379, 0.6459, 0.7657], ["O", 0.4547, 0.6794, 0.9423], ["B", 0.2253, 0.9405, 0.5262], ["O", 0.0005, 0.4568, 0.7754], ["O", 0.6378, 0.9056, 0.9662], ["O", 0.1615, 0.8973, 0.6011], ["O", 0.0017, 0.6584, 0.6873], ["B", 0.1573, 0.7007, 0.9572], ["O", 0.7358, 0.7079, 0.471], ["O", 0.7103, 0.5562, 0.7661], ["B", 0.2312, 0.7513, 0.5012], ["O", 0.2734, 0.0381, 0.673], ["O", 0.3664, 0.3292, 0.643], ["B", 0.6108, 0.0536, 0.6809], ["O", 0.4067, 0.5314, 0.8765], ["B", 0.8212, 0.0567, 0.6752], ["O", 0.9483, 0.6342, 0.7509], ["O", 0.4508, 0.9172, 0.9826], ["O", 0.0662, 0.5509, 0.4498], ["O", 0.9217, 0.0294, 0.9215], ["O", 0.8128, 0.8594, 0.9117], ["O", 0.6553, 0.0023, 0.508], ["O", 0.9063, 0.8065, 0.7199], ["O", 0.0501, 0.9466, 0.8804], ["B", 0.5627, 0.9805, 0.4869], ["B", 0.9355, 0.5199, 0.7517], ["O", 0.3098, 0.0868, 0.8146], ["O", 0.0887, 0.8295, 0.8299], ["O", 0.064, 0.7438, 0.6295], ["O", 0.0267, 0.931, 0.6522], ["B", 0.1677, 0.0978, 0.9467], ["O", 0.1629, 0.1632, 0.7087], ["B", 0.748, 0.4504, 0.6123], ["O", 0.2672, 0.7452, 0.9517], ["B", 0.5609, 0.1834, 0.4624], ["O", 0.5097, 0.3362, 0.5982], ["O", 0.8455, 0.4435, 0.5922], ["O", 0.9969, 0.2905, 0.8111], ["B", 0.9917, 0.5278, 0.8818], ["O", 0.0305, 0.7504, 0.4573], ["O", 0.3001, 0.9747, 0.4985], ["O", 0.9049, 0.5896, 0.8966], ["O", 0.6432, 0.7566, 0.6702], ["B", 0.7617, 0.9731, 0.5192], ["O", 0.2187, 0.982, 0.7349], ["O", 0.3323, 0.3546, 0.4989], ["O", 0.4873, 0.8968, 0.4905], ["O", 0.0066, 0.3768, 0.5628], ["O", 0.9765, 0.9429, 0.4644], ["O", 0.3747, 0.388, 0.4322], ["O", 0.9501, 0.8093, 0.5156], ["B", 0.289, 0.4446, 0.8051], ["B", 0.2894, 0.9289, 0.6591], ["O", 0.0281, 0.0491, 0.5967], ["B", 0.6783, 0.0997, 0.805], ["B", 0.2175, 0.0608, 0.7057], ["O", 0.0213, 0.9655, 0.7371], ["O", 0.05, 0.286, 0.745], ["O", 0.7127, 0.1016, 0.6725], ["B", 0.455, 0.4075, 0.9544], ["O", 0.8692, 0.3997, 0.4372], ["B", 0.3201, 0.4601, 0.73], ["O", 0.5942, 0.0601, 0.8282], ["B", 0.9286, 0.9191, 0.7194], ["O", 0.0367, 0.5763, 0.8499], ["O", 0.535, 0.4919, 0.9553], ["O", 0.1651, 0.0151, 0.5473], ["O", 0.5484, 0.0583, 0.4556], ["O", 0.7981, 0.011, 0.8688], ["O", 0.0214, 0.4394, 0.6267], ["O", 0.3922, 0.6759, 0.8279], ["O", 0.61, 0.6558, 0.9817], ["B", 0.0192, 0.1907, 0.8288], ["O", 0.1474, 0.6563, 0.8005], ["O", 0.4769, 0.298, 0.9587], ["B", 0.365, 0.4293, 0.8641], ["B", 0.2943, 0.3666, 0.6703], ["B", 0.6518, 0.4234, 0.674], ["O", 0.5698, 0.6615, 0.7969], ["O", 0.3861, 0.9086, 0.6384], ["B", 0.4027, 0.6529, 0.7248], ["B", 0.4925, 0.9493, 0.6392], ["O", 0.3756, 0.3991, 0.8265], ["B", 0.9534, 0.701, 0.7192], ["B", 0.1196, 0.3514, 0.563], ["O", 0.1976, 0.231, 0.4707], ["B", 0.2702, 0.3838, 0.9244], ["O", 0.3205, 0.7781, 0.4768], ["O", 0.8258, 0.6896, 0.9478], ["B", 0.3237, 0.9902, 0.8363], ["B", 0.3704, 0.8989, 0.4771], ["O", 0.5748, 0.8836, 0.622], ["B", 0.837, 0.1023, 0.8486], ["O", 0.1162, 0.129, 0.8243], ["B", 0.2347, 0.2988, 0.5027], ["O", 0.1259, 0.1024, 0.4296], ["B", 0.5291, 0.608, 0.9588], ["O", 0.5107, 0.4312, 0.4743], ["B", 0.1171, 0.852, 0.6372], ["O", 0.1421, 0.8215, 0.7648], ["B", 0.3502, 0.7102, 0.9279], ["B", 0.1426, 0.2173, 0.7421], ["O", 0.6538, 0.4776, 0.5909], ["B", 0.9839, 0.6951, 0.6506], ["O", 0.3098, 0.3587, 0.8891], ["B", 0.5912, 0.0162, 0.7519], ["B", 0.8453, 0.9655, 0.9009], ["O", 0.3182, 0.3644, 0.7084], ["O", 0.8828, 0.7354, 0.5724], ["O", 0.6686, 0.0919, 0.7663], ["B", 0.5798, 0.7308, 0.7014], ["B", 0.8366, 0.8035, 0.9446], ["O", 0.5267, 0.0516, 0.6539], ["O", 0.137, 0.1391, 0.9821], ["B", 0.0165, 0.3423, 0.7772], ["B", 0.478, 0.3477, 0.6356], ["B", 0.0535, 0.3696, 0.9296], ["O", 0.4307, 0.9458, 0.8365], ["B", 0.1239, 0.5701, 0.825], ["O", 0.2584, 0.0291, 0.9445], ["B", 0.128, 0.9083, 0.855], ["B", 0.9571, 0.4199, 0.5951], ["O", 0.5194, 0.9581, 0.7759], ["O", 0.07, 0.7744, 0.9584], ["O", 0.7789, 0.8822, 0.5412], ["O", 0.2395, 0.9384, 0.8554], ["B", 0.455, 0.6743, 0.7954], ["O", 0.3663, 0.9204, 0.4349], ["O", 0.4661, 0.7101, 0.6982], ["O", 0.2964, 0.4542, 0.7674], ["O", 0.8913, 0.079, 0.6449], ["O", 0.2186, 0.2061, 0.7717], ["O", 0.8467, 0.9898, 0.7052], ["O", 0.1738, 0.6538, 0.4929], ["O", 0.1899, 0.4084, 0.6605], ["O", 0.3978, 0.6833, 0.762], ["O", 0.1973, 0.8252, 0.5277], ["B", 0.3838, 0.6402, 0.8641], ["O", 0.5768, 0.0903, 0.9788], ["B", 0.6609, 0.6207, 0.472], ["O", 0.9774, 0.3242, 0.9536], ["O", 0.8531, 0.4666, 0.73], ["O", 0.0323, 0.4289, 0.8969], ["B", 0.8231, 0.7228, 0.6063], ["B", 0.5733, 0.4071, 0.5766], ["O", 0.7755, 0.145, 0.8191], ["O", 0.5486, 0.3814, 0.6639], ["B", 0.5693, 0.4653, 0.5068], ["O", 0.5511, 0.4042, 0.5382], ["O", 0.3464, 0.5596, 0.7117], ["O", 0.1017, 0.1181, 0.9149], ["O", 0.8507, 0.0422, 0.507], ["O", 0.9433, 0.1452, 0.8542], ["B", 0.8684, 0.8086, 0.5439], ["B", 0.2145, 0.1428, 0.8038], ["O", 0.582, 0.9988, 0.7142], ["O", 0.023, 0.1282, 0.4878], ["O", 0.3359, 0.7131, 0.8897], ["B", 0.1136, 0.1497, 0.4646], ["B", 0.4172, 0.3477, 0.47], ["O", 0.211, 0.8467, 0.6636], ["O", 0.8688, 0.8588, 0.9782], ["O", 0.6382, 0.5578, 0.5037], ["O", 0.6088, 0.5981, 0.4362], ["O", 0.6642, 0.2259, 0.4623], ["O", 0.6362, 0.7163, 0.735], ["O", 0.6587, 0.4611, 0.7105], ["B", 0.1253, 0.7696, 0.799], ["O", 0.169, 0.354, 0.9384], ["O", 0.458, 0.2312, 0.4658]]}, "structure_after_r2scan": {"lattice_angstrom": [[11.782, 0.0, 0.0], [0.0, 11.782, 0.0], [0.0, 0.0, 35.203]], "sites_fractional": [["Ga", 0.0213, 0.001, 0.4104], ["In", 0.2547, 0.2635, 0.4134], ["Ga", 0.9669, 0.4805, 0.4163], ["In", 0.2886, 0.7718, 0.4161], ["Ga", 0.4749, 0.0044, 0.4121], ["In", 0.761, 0.2723, 0.4216], ["Ga", 0.4986, 0.4861, 0.4213], ["In", 0.7233, 0.7277, 0.4143], ["As", 0.103, 0.3738, 0.3756], ["As", 0.3805, 0.1353, 0.3716], ["As", 0.1211, 0.8584, 0.3757], ["As", 0.3906, 0.6192, 0.3772], ["As", 0.6139, 0.3706, 0.3763], ["As", 0.8793, 0.1228, 0.3798], ["As", 0.6063, 0.8775, 0.3775], ["As", 0.8796, 0.6282, 0.3754], ["Ga", 0.9968, 0.2456, 0.3347], ["In", 0.2468, 0.9972, 0.3338], ["Ga", 0.9956, 0.7454, 0.3331], ["In", 0.2456, 0.4985, 0.3359], ["Ga", 0.5044, 0.2543, 0.3327], ["In", 0.7483, 0.9991, 0.3356], ["Ga", 0.4977, 0.7478, 0.334], ["In", 0.7465, 0.4978, 0.3347], ["As", 0.1151, 0.125, 0.2928], ["As", 0.385, 0.375, 0.2928], ["As", 0.1151, 0.625, 0.2928], ["As", 0.385, 0.875, 0.2928], ["As", 0.6151, 0.125, 0.2928], ["As", 0.885, 0.375, 0.2928], ["As", 0.6151, 0.625, 0.2928], ["As", 0.885, 0.875, 0.2928], ["Ga", 0.0, 0.0, 0.251], ["In", 0.25, 0.25, 0.251], ["Ga", 0.0, 0.5, 0.251], ["In", 0.25, 0.75, 0.251], ["Ga", 0.5, 0.0, 0.251], ["In", 0.75, 0.25, 0.251], ["Ga", 0.5, 0.5, 0.251], ["In", 0.75, 0.75, 0.251], ["As", 0.1151, 0.375, 0.2092], ["As", 0.385, 0.125, 0.2092], ["As", 0.1151, 0.875, 0.2092], ["As", 0.385, 0.625, 0.2092], ["As", 0.6151, 0.375, 0.2092], ["As", 0.885, 0.125, 0.2092], ["As", 0.6151, 0.875, 0.2092], ["As", 0.885, 0.625, 0.2092], ["Ga", 0.0, 0.25, 0.1673], ["In", 0.25, 0.0, 0.1673], ["Ga", 0.0, 0.75, 0.1673], ["In", 0.25, 0.5, 0.1673], ["Ga", 0.5, 0.25, 0.1673], ["In", 0.75, 0.0, 0.1673], ["Ga", 0.5, 0.75, 0.1673], ["In", 0.75, 0.5, 0.1673], ["As", 0.1151, 0.125, 0.1255], ["As", 0.385, 0.375, 0.1255], ["As", 0.1151, 0.625, 0.1255], ["As", 0.385, 0.875, 0.1255], ["As", 0.6151, 0.125, 0.1255], ["As", 0.885, 0.375, 0.1255], ["As", 0.6151, 0.625, 0.1255], ["As", 0.885, 0.875, 0.1255], ["Ga", 0.0018, 0.0024, 0.0825], ["In", 0.2477, 0.2526, 0.0845], ["Ga", 0.0011, 0.4983, 0.0829], ["In", 0.2523, 0.7463, 0.083], ["Ga", 0.4993, 0.0017, 0.0864], ["In", 0.7537, 0.2486, 0.0819], ["Ga", 0.4988, 0.5004, 0.0819], ["In", 0.7641, 0.7349, 0.0858], ["As", 0.1148, 0.3716, 0.0415], ["As", 0.3834, 0.1238, 0.0458], ["As", 0.121, 0.8798, 0.0425], ["As", 0.3977, 0.6368, 0.0394], ["As", 0.6174, 0.3713, 0.0394], ["As", 0.8912, 0.1283, 0.0369], ["As", 0.6351, 0.8824, 0.0536], ["As", 0.8896, 0.619, 0.0388], ["Ga", 0.0247, 0.2382, 0.9949], ["In", 0.2738, 0.9889, 0.0007], ["Ga", 0.9892, 0.7709, 0.0014], ["In", 0.2445, 0.5121, 0.0052], ["Ga", 0.5131, 0.2191, 0.0024], ["In", 0.7584, 0.9857, 0.0011], ["Ga", 0.5419, 0.7899, 0.0014], ["In", 0.7329, 0.5146, 0.9966], ["B", 0.0162, 0.0165, 0.9033], ["B", 0.9442, 0.0376, 0.4884], ["B", 0.5431, 0.978, 0.9754], ["B", 0.937, 0.9879, 0.6236], ["O", 0.6975, 0.4081, 0.651], ["B", 0.0835, 0.6435, 0.4673], ["O", 0.1257, 0.3241, 0.5948], ["B", 0.7056, 0.479, 0.7349], ["B", 0.5016, 0.9621, 0.8091], ["B", 0.8417, 0.5776, 0.9286], ["O", 0.6902, 0.7396, 0.6018], ["O", 0.3328, 0.4424, 0.9524], ["B", 0.6116, 0.7577, 0.6295], ["O", 0.1296, 0.603, 0.9753], ["B", 0.9798, 0.8273, 0.48], ["O", 0.7854, 0.4883, 0.9426], ["B", 0.0869, 0.9634, 0.5794], ["O", 0.845, 0.6384, 0.6287], ["O", 0.1306, 0.3302, 0.5277], ["B", 0.0666, 0.3432, 0.628], ["B", 0.0765, 0.9008, 0.7434], ["O", 0.1734, 0.4547, 0.8157], ["B", 0.6151, 0.6431, 0.7639], ["O", 0.4562, 0.6836, 0.942], ["B", 0.212, 0.9328, 0.5254], ["O", 0.9732, 0.4289, 0.7713], ["O", 0.6292, 0.9026, 0.9668], ["O", 0.118, 0.8667, 0.5957], ["O", 0.9613, 0.6171, 0.6817], ["B", 0.1544, 0.7031, 0.9578], ["O", 0.726, 0.7154, 0.4727], ["O", 0.6803, 0.5482, 0.7652], ["B", 0.2313, 0.7467, 0.4996], ["O", 0.2693, 0.9916, 0.6817], ["O", 0.3105, 0.3402, 0.6463], ["B", 0.5693, 0.0001, 0.6726], ["O", 0.3482, 0.538, 0.8764], ["B", 0.7762, 0.0195, 0.6659], ["O", 0.9154, 0.6036, 0.7462], ["O", 0.4445, 0.9195, 0.9856], ["O", 0.0562, 0.5458, 0.4516], ["O", 0.9079, 0.0115, 0.9184], ["O", 0.8013, 0.8405, 0.9132], ["O", 0.6492, 0.0088, 0.509], ["O", 0.8766, 0.7734, 0.7135], ["O", 0.0438, 0.9267, 0.8804], ["B", 0.5553, 0.9892, 0.4883], ["B", 0.9016, 0.4897, 0.749], ["O", 0.3042, 0.0779, 0.8145], ["O", 0.1045, 0.8058, 0.8324], ["O", 0.0378, 0.7048, 0.6265], ["O", 0.9619, 0.8873, 0.6396], ["B", 0.1569, 0.0847, 0.946], ["O", 0.1696, 0.1398, 0.7107], ["B", 0.7019, 0.4353, 0.6135], ["O", 0.2621, 0.7236, 0.9438], ["B", 0.5465, 0.1945, 0.4649], ["O", 0.4393, 0.388, 0.6004], ["O", 0.7876, 0.4052, 0.5897], ["O", 0.9803, 0.2656, 0.8085], ["B", 0.9794, 0.5092, 0.8787], ["O", 0.0314, 0.7491, 0.4577], ["O", 0.2893, 0.9727, 0.4997], ["O", 0.9035, 0.5796, 0.8961], ["O", 0.6384, 0.7443, 0.6674], ["B", 0.7549, 0.974, 0.519], ["O", 0.1769, 0.9588, 0.7411], ["O", 0.3111, 0.3694, 0.499], ["O", 0.4806, 0.9052, 0.4923], ["O", 0.9583, 0.3617, 0.5591], ["O", 0.9756, 0.9416, 0.4647], ["O", 0.3664, 0.3896, 0.4326], ["O", 0.9379, 0.8055, 0.514], ["B", 0.2803, 0.4313, 0.8021], ["B", 0.2468, 0.8975, 0.6594], ["O", 0.9977, 0.0294, 0.5924], ["B", 0.6797, 0.0429, 0.7947], ["B", 0.2045, 0.0294, 0.7108], ["O", 0.9861, 0.9413, 0.7231], ["O", 0.0425, 0.2601, 0.7437], ["O", 0.666, 0.0586, 0.6642], ["B", 0.4481, 0.4077, 0.9551], ["O", 0.8634, 0.3955, 0.4388], ["B", 0.2972, 0.4523, 0.7288], ["O", 0.5983, 0.0156, 0.821], ["B", 0.8928, 0.8862, 0.7086], ["O", 0.0151, 0.5452, 0.8441], ["O", 0.5283, 0.4918, 0.9544], ["O", 0.1457, 0.0019, 0.5468], ["O", 0.5375, 0.069, 0.4578], ["O", 0.7916, 0.9753, 0.8643], ["O", 0.9529, 0.3686, 0.6267], ["O", 0.3617, 0.6611, 0.8217], ["O", 0.6079, 0.6523, 0.9821], ["B", 0.0066, 0.1637, 0.824], ["O", 0.1186, 0.6381, 0.7958], ["O", 0.4694, 0.2987, 0.9605], ["B", 0.3326, 0.4276, 0.8651], ["B", 0.2277, 0.3478, 0.6727], ["B", 0.6059, 0.413, 0.6749], ["O", 0.5439, 0.6626, 0.7943], ["O", 0.329, 0.8613, 0.6345], ["B", 0.3914, 0.6361, 0.7196], ["B", 0.442, 0.8788, 0.6334], ["O", 0.3552, 0.392, 0.8293], ["B", 0.9191, 0.6667, 0.7135], ["B", 0.072, 0.3381, 0.5608], ["O", 0.1847, 0.2379, 0.4716], ["B", 0.2573, 0.3861, 0.9276], ["O", 0.3229, 0.779, 0.4773], ["O", 0.8398, 0.6774, 0.9504], ["B", 0.3172, 0.9813, 0.8362], ["B", 0.365, 0.9023, 0.4782], ["O", 0.5078, 0.794, 0.6182], ["B", 0.8337, 0.0571, 0.8405], ["O", 0.1058, 0.1056, 0.8192], ["B", 0.2119, 0.3159, 0.5021], ["O", 0.1236, 0.1032, 0.4307], ["B", 0.5274, 0.608, 0.958], ["O", 0.4936, 0.4434, 0.4764], ["B", 0.0685, 0.8228, 0.6308], ["O", 0.0676, 0.8078, 0.766], ["B", 0.3562, 0.7103, 0.9231], ["B", 0.1426, 0.2035, 0.7418], ["O", 0.6128, 0.4929, 0.5968], ["B", 0.9516, 0.6558, 0.6448], ["O", 0.292, 0.3547, 0.8924], ["B", 0.563, 0.9774, 0.7447], ["B", 0.8346, 0.9423, 0.8985], ["O", 0.247, 0.3638, 0.711], ["O", 0.8599, 0.7187, 0.5671], ["O", 0.6582, 0.0348, 0.7566], ["B", 0.5733, 0.7169, 0.6982], ["B", 0.8346, 0.7919, 0.9463], ["O", 0.4952, 0.9774, 0.6439], ["O", 0.1344, 0.1353, 0.9814], ["B", 0.9995, 0.3167, 0.7743], ["B", 0.419, 0.3704, 0.6382], ["B", 0.0414, 0.3639, 0.9304], ["O", 0.4215, 0.9323, 0.8352], ["B", 0.1004, 0.5455, 0.8179], ["O", 0.2464, 0.0143, 0.9448], ["B", 0.1284, 0.8938, 0.8562], ["B", 0.899, 0.3775, 0.5925], ["O", 0.4875, 0.936, 0.7714], ["O", 0.0754, 0.7862, 0.9582], ["O", 0.7699, 0.8824, 0.5413], ["O", 0.2337, 0.939, 0.8582], ["B", 0.4288, 0.6688, 0.7902], ["O", 0.3608, 0.9259, 0.4362], ["O", 0.463, 0.683, 0.6933], ["O", 0.3184, 0.4458, 0.7666], ["O", 0.8466, 0.0511, 0.6365], ["O", 0.2164, 0.2031, 0.7725], ["O", 0.8048, 0.9492, 0.6946], ["O", 0.1791, 0.6483, 0.4893], ["O", 0.1165, 0.3403, 0.6625], ["O", 0.3778, 0.6771, 0.7557], ["O", 0.1892, 0.8166, 0.526], ["B", 0.3612, 0.6436, 0.8595], ["O", 0.5767, 0.0881, 0.9813], ["B", 0.6485, 0.6304, 0.4737], ["O", 0.9667, 0.3146, 0.9541], ["O", 0.8113, 0.435, 0.7317], ["O", 0.0209, 0.4138, 0.8961], ["B", 0.7983, 0.6996, 0.6], ["B", 0.5207, 0.4433, 0.5803], ["O", 0.7838, 0.079, 0.8063], ["O", 0.4984, 0.3788, 0.6661], ["B", 0.5403, 0.4889, 0.5093], ["O", 0.5046, 0.4429, 0.5419], ["O", 0.3314, 0.5435, 0.7077], ["O", 0.0858, 0.1019, 0.9156], ["O", 0.8451, 0.039, 0.5062], ["O", 0.9319, 0.1129, 0.8489], ["B", 0.8533, 0.8016, 0.5413], ["B", 0.2083, 0.1297, 0.8021], ["O", 0.5376, 0.9605, 0.7078], ["O", 0.0146, 0.1292, 0.4878], ["O", 0.3613, 0.7303, 0.8849], ["B", 0.1055, 0.1529, 0.465], ["B", 0.4008, 0.3572, 0.4718], ["O", 0.1464, 0.8445, 0.6623], ["O", 0.8627, 0.8513, 0.9794], ["O", 0.6143, 0.5773, 0.5062], ["O", 0.605, 0.6008, 0.4373], ["O", 0.6484, 0.24, 0.464], ["O", 0.6224, 0.7149, 0.7335], ["O", 0.6179, 0.4526, 0.7111], ["B", 0.0976, 0.7523, 0.7982], ["O", 0.1552, 0.3659, 0.943], ["O", 0.4436, 0.2401, 0.4711]]}, "definitions": "The barrier for holes is the channel's valence edge less the insulator's, and that for electrons is the insulator's conduction edge less the channel's. By our own rule, the glass's valence edge passes over one filled level for every 20 anions, which in oxides usually puts it 0.2 to 0.7 eV under the highest, and with nitrogen can put it further. Its conduction edge passes over up to as many empty levels that are spread over fewer than ten atoms.", "run_times": ["r²SCAN and HSE06 on the channel's crystal in our DFT code (8 atoms): 279 s on 16 vCPUs (AMD EPYC).", "melt, quench and vibrations of the glass with PET-MAD, 6 runs (130 atoms): 1,594 to 1,760 s each on 4 vCPUs (Intel Xeon).", "r²SCAN relaxation of the glass in our DFT code, 6 runs (130 atoms): 505 to 1,236 s each on 16 vCPUs (AMD EPYC, Intel Xeon).", "levels of the glass in our DFT code, once with HSE06 and twice with dielectric-dependent PBE0, 6 runs (130 atoms): 222 to 370 s each on 16 vCPUs (AMD EPYC, Intel Xeon).", "melt and quench of the insulator on the channel with PET-MAD, 10 runs (280 atoms): 721 to 2,027 s each on 16 vCPUs (AMD EPYC, Intel Xeon).", "r²SCAN relaxation of the stack in our DFT code, 10 runs (280 atoms): 276 to 573 s each on 16 vCPUs (AMD EPYC, Intel Xeon)."]}